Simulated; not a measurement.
{"formula": "Y4IrTeSe2", "space_group": "P2/m", "property": "electric field gradients and quadrupole couplings", "method": {"name": "r²SCAN+rVV10", "program": "dft", "known_error": "These runs use the DFT code's usual PAW data, as the ground state did."}, "notes": ["The gradients are for atoms at rest. Vzz is the tensor's principal value of largest size. A coupling is the size of eQVzz/h, for the isotope's tabulated quadrupole moment Q (Stone, IAEA, INDC(NDS)-0833, 2021). A site's number counts its element's sites in the structure's order.", "Spin–orbit coupling is left out, which can move the gradients at and beside Ir and Te. In our tests it moved some heavy elements' by next to nothing, and Bi's in Bi₂Se₃ by over half.", "The gradients are those of the magnetic state, whose order, uneven filling of the orbitals or slight distortion can give a site a gradient or an asymmetry that the structure's symmetry forbids. Where it makes a site's atoms differ, the largest is given. An NQR line leaves out the hyperfine field of that order, which would split it."], "caution": "Some of these results are doubtful; see the notes after them.", "values": {"sites": {"Y1": {"Vzz_1e21_V_per_m2": -1.62, "asymmetry": 0.64}, "Y2": {"Vzz_1e21_V_per_m2": 2.51, "asymmetry": 0.34}, "Ir": {"Vzz_1e21_V_per_m2": -5.6, "asymmetry": 0.64, "Vzz_axis": "at 51° to its shortest bond (to Y)", "isotope": "191Ir", "quadrupole_coupling_size_MHz": 110, "highest_NQR_line_MHz": 58.8}, "Te": {"Vzz_1e21_V_per_m2": 4.31, "asymmetry": 0.64}, "Se1": {"Vzz_1e21_V_per_m2": -2.69, "asymmetry": 0.26}, "Se2": {"Vzz_1e21_V_per_m2": 4.6, "asymmetry": 0.41}}}, "structure": {"cell": {"a": 7.244, "b": 4.066, "c": 7.343, "beta": 108.83}, "sites": [["Y", "2m", 0.2457, 0, 0.7794], ["Y", "2n", 0.2316, 0.5, 0.2212], ["Ir", "1a", 0, 0, 0], ["Te", "1f", 0, 0.5, 0.5], ["Se", "1e", 0.5, 0.5, 0], ["Se", "1g", 0.5, 0, 0.5]], "relaxed_in": "r²SCAN+rVV10", "starting_structure": "a calculated one from the Alexandria database"}, "ground_state": {"method": "r²SCAN+rVV10", "program": "dft", "energy_above_hull_meV_per_atom": 75, "magnetic_order": "antiferromagnetic"}, "notes_on_the_results": {"notes": ["At Ir, a coarser mesh of k-points changes the gradient by 22%.", "By Löwdin's projections in the DFT code, Ir's d orbitals hold 8.18 electrons, and dxy + dx²−y² − (dxz + dyz)/2 − dz² is +0.01, with z along the axis of Vzz. These counts move charge from anions to cations, so they compare only between sites with like neighbours, and to about 0.03 electron. A positive imbalance makes Vzz more positive, but uneven p orbitals, which aren't counted, often outweigh it.", "The gradient at Ir is less sure than the known error says.", "At Y1, Y2, Te, Se1 and Se2, a coarser mesh of k-points may change the gradient by up to a quarter, or by 0.04 × 10²¹ V/m² where it is small.", "The remaining notes are on the crystal's structure and ground state.", "Only some starts reach its moments, and DFT often gives such a metal moments that the real one lacks, so this one's may not be real."]}, "run_times": {"this_property": ["r²SCAN+rVV10 single point with electric field gradients (16 atoms, 486 k-points, spin-polarised): 2.2 min on 16 vCPUs (Intel Xeon).", "r²SCAN+rVV10 single point with electric field gradients on a coarser k-mesh as a check (16 atoms, 216 k-points, spin-polarised): 1.7 min on 16 vCPUs (Intel Xeon).", "r²SCAN+rVV10 single point (16 atoms, 216 k-points, spin-polarised): 71 s on 16 vCPUs (AMD EPYC).", "Together these used 82 vCPU-minutes."]}}